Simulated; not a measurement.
{"material": "amorphous B₀.₆Y₀.₄O₁.₅ on 4H-SiC", "family": "amorphous insulators on GaN and silicon carbide", "design": {"channel": "4H-SiC", "host": "B", "guest": "Y", "share": 0.4, "nitrogen": 0}, "what": "one periodic stack of amorphous B₀.₆Y₀.₄O₁.₅ and 4H-SiC(0001), with two interfaces", "formula": "Y17B25C120H24O75Si120", "method": "Quenched from the melt with the learned potential PET-MAD, and partly relaxed in r²SCAN with the channel's inner planes held. The barriers use this stack's line-up, HSE06 edges for the channel, and dielectric-dependent PBE0 edges for the vibrating glass. The channel is two mirrored halves, whose backs are capped with hydrogen and face each other across a gap.", "check_against_measurements": {"summary": "Barriers for holes were compared with 18 photoemission values from three groups, mostly of simple oxides on GaN. A change of insulator within one group's values was 0.63 eV off, against 1.03 eV for predicting no change, but among the metal oxides alone it was hardly better than predicting no change. Barriers for electrons failed the same check (1.6 eV off, no better than no change), and oxynitrides, the interface's own dipole and the other properties are unchecked.", "properties": {"barrier for holes": {"bar": "missed, with an error in a change of 0.63 eV, where 0.5 was allowed and predicting no change gives 1.03", "least_change_taken_as_resolved": "0.65 eV"}}, "failed": {"barrier for electrons": "an error in a change of 1.63 eV, against a bar of 0.50 and 1.60 for predicting no change"}}, "known_limit": "Against 12 measured cases on GaN and SiC, ten of this method's conduction edges were within about 0.8 eV, as often high as low. MgO's was about 3 eV too low, and that of an oxide of Al and Ti 1.5 eV too high. So a change in the barrier for electrons between insulators was no better than predicting none.", "caveats": ["By our own rule, a cell is partly crystallised if its cations' strongest Bragg peak is over half a perfect crystal's. Glassy ones have 0.15 to 0.4 of it, and some lie between.", "The hybrid's gaps of these glasses can miss those of real films by about 2 eV either way. Silica's is 9.9 eV against a measured 8.9 (Afanas'ev and Stesmans, 2000), and MgO's barriers on GaN are 2.3 eV for holes and 0.1 for electrons, against a measured 1.2 and 2.8 (Supardan and colleagues, 2019)."], "quench_ps": 13.8, "partly_crystallised": false, "strongest_bragg_peak_of_the_cations": 0.251, "barriers_ev": {"electrons": 1.664, "holes": 2.947}, "r2scan_gap_at_one_k_point_ev": 2.502, "largest_force_left_ev_angstrom": 0.095, "structure_from_learned_potential": {"lattice_angstrom": [[9.228, 5.328, 0.0], [-9.228, 5.328, 0.0], [0.0, 0.0, 44.739]], "sites_fractional": [["Si", 0.003, 0.5064, 0.6123], ["Si", 0.1617, 0.8298, 0.6121], ["Si", 0.0008, 0.0033, 0.6142], ["Si", 0.1734, 0.3419, 0.6125], ["Si", 0.3363, 0.6665, 0.6104], ["Si", 0.333, 0.1663, 0.6132], ["Si", 0.4962, 0.502, 0.6101], ["Si", 0.666, 0.8342, 0.6139], ["Si", 0.4983, 0.9977, 0.6146], ["Si", 0.6675, 0.3362, 0.6137], ["Si", 0.8278, 0.6664, 0.6123], ["Si", 0.8382, 0.1707, 0.6139], ["C", 0.1688, 0.6688, 0.598], ["C", 0.3309, 0.9976, 0.5997], ["C", 0.1678, 0.1706, 0.5993], ["C", 0.3329, 0.5015, 0.5959], ["C", 0.5006, 0.8355, 0.5984], ["C", 0.5004, 0.3344, 0.5988], ["C", 0.6648, 0.6679, 0.598], ["C", 0.8339, 0.0018, 0.5994], ["C", 0.6665, 0.167, 0.6004], ["C", 0.8339, 0.5017, 0.5987], ["C", 0.9974, 0.8339, 0.5991], ["C", 0.0038, 0.3389, 0.5994], ["Si", 0.167, 0.6671, 0.5559], ["Si", 0.3329, 0.9993, 0.5568], ["Si", 0.1667, 0.1675, 0.5568], ["Si", 0.3329, 0.4998, 0.555], ["Si", 0.5005, 0.8343, 0.5564], ["Si", 0.5001, 0.3333, 0.5565], ["Si", 0.6665, 0.6672, 0.5561], ["Si", 0.8333, 0.0003, 0.557], ["Si", 0.6664, 0.1663, 0.5573], ["Si", 0.8331, 0.5, 0.5564], ["Si", 0.9993, 0.8337, 0.5566], ["Si", 0.0007, 0.3342, 0.5567], ["C", 0.1667, 0.5, 0.5423], ["C", 0.3333, 0.8333, 0.5423], ["C", 0.1667, 1.0, 0.5423], ["C", 0.3333, 0.3333, 0.5423], ["C", 0.5, 0.6667, 0.5423], ["C", 0.5, 0.1667, 0.5423], ["C", 0.6667, 0.5, 0.5423], ["C", 0.8333, 0.8333, 0.5423], ["C", 0.6667, 1.0, 0.5423], ["C", 0.8333, 0.3333, 0.5423], ["C", 0.0, 0.6667, 0.5423], ["C", 0.0, 0.1667, 0.5423], ["Si", 0.1667, 0.5, 0.5], ["Si", 0.3333, 0.8333, 0.5], ["Si", 0.1667, 1.0, 0.5], ["Si", 0.3333, 0.3333, 0.5], ["Si", 0.5, 0.6667, 0.5], ["Si", 0.5, 0.1667, 0.5], ["Si", 0.6667, 0.5, 0.5], ["Si", 0.8333, 0.8333, 0.5], ["Si", 0.6667, 1.0, 0.5], ["Si", 0.8333, 0.3333, 0.5], ["Si", 0.0, 0.6667, 0.5], ["Si", 0.0, 0.1667, 0.5], ["C", 0.1667, 0.6667, 0.4859], ["C", 0.3333, 0.0, 0.4859], ["C", 0.1667, 0.1667, 0.4859], ["C", 0.3333, 0.5, 0.4859], ["C", 0.5, 0.8333, 0.4859], ["C", 0.5, 0.3333, 0.4859], ["C", 0.6667, 0.6667, 0.4859], ["C", 0.8333, 0.0, 0.4859], ["C", 0.6667, 0.1667, 0.4859], ["C", 0.8333, 0.5, 0.4859], ["C", 0.0, 0.8333, 0.4859], ["C", 0.0, 0.3333, 0.4859], ["Si", 0.1667, 0.6667, 0.4437], ["Si", 0.3333, 0.0, 0.4437], ["Si", 0.1667, 0.1667, 0.4437], ["Si", 0.3333, 0.5, 0.4437], ["Si", 0.5, 0.8333, 0.4437], ["Si", 0.5, 0.3333, 0.4437], ["Si", 0.6667, 0.6667, 0.4437], ["Si", 0.8333, 0.0, 0.4437], ["Si", 0.6667, 0.1667, 0.4437], ["Si", 0.8333, 0.5, 0.4437], ["Si", 0.0, 0.8333, 0.4437], ["Si", 0.0, 0.3333, 0.4437], ["C", 1.0, 0.5, 0.4298], ["C", 0.1667, 0.8333, 0.4298], ["C", 0.0, 0.0, 0.4298], ["C", 0.1667, 0.3333, 0.4298], ["C", 0.3333, 0.6667, 0.4298], ["C", 0.3333, 0.1667, 0.4298], ["C", 0.5, 0.5, 0.4298], ["C", 0.6667, 0.8333, 0.4298], ["C", 0.5, 1.0, 0.4298], ["C", 0.6667, 0.3333, 0.4298], ["C", 0.8333, 0.6667, 0.4298], ["C", 0.8333, 0.1667, 0.4298], ["Si", 1.0, 0.5, 0.3874], ["Si", 0.1667, 0.8333, 0.3874], ["Si", 0.0, 0.0, 0.3874], ["Si", 0.1667, 0.3333, 0.3874], ["Si", 0.3333, 0.6667, 0.3874], ["Si", 0.3333, 0.1667, 0.3874], ["Si", 0.5, 0.5, 0.3874], ["Si", 0.6667, 0.8333, 0.3874], ["Si", 0.5, 1.0, 0.3874], ["Si", 0.6667, 0.3333, 0.3874], ["Si", 0.8333, 0.6667, 0.3874], ["Si", 0.8333, 0.1667, 0.3874], ["C", 0.1667, 0.6667, 0.3733], ["C", 0.3333, 0.0, 0.3733], ["C", 0.1667, 0.1667, 0.3733], ["C", 0.3333, 0.5, 0.3733], ["C", 0.5, 0.8333, 0.3733], ["C", 0.5, 0.3333, 0.3733], ["C", 0.6667, 0.6667, 0.3733], ["C", 0.8333, 0.0, 0.3733], ["C", 0.6667, 0.1667, 0.3733], ["C", 0.8333, 0.5, 0.3733], ["C", 0.0, 0.8333, 0.3733], ["C", 0.0, 0.3333, 0.3733], ["H", 0.1667, 0.6667, 0.3494], ["H", 0.3333, 0.0, 0.3494], ["H", 0.1667, 0.1667, 0.3494], ["H", 0.3333, 0.5, 0.3494], ["H", 0.5, 0.8333, 0.3494], ["H", 0.5, 0.3333, 0.3494], ["H", 0.6667, 0.6667, 0.3494], ["H", 0.8333, 0.0, 0.3494], ["H", 0.6667, 0.1667, 0.3494], ["H", 0.8333, 0.5, 0.3494], ["H", 0.0, 0.8333, 0.3494], ["H", 0.0, 0.3333, 0.3494], ["Si", 0.9965, 0.498, 0.9991], ["Si", 0.1664, 0.8387, 0.0006], ["Si", 0.0055, 0.0001, 0.0001], ["Si", 0.1706, 0.3395, 0.0007], ["Si", 0.3384, 0.6737, 0.0019], ["Si", 0.3302, 0.1635, 0.0021], ["Si", 0.4944, 0.4955, 0.0005], ["Si", 0.6609, 0.832, 0.0002], ["Si", 0.5003, 0.0035, 0.9998], ["Si", 0.6642, 0.3319, 0.9996], ["Si", 0.8318, 0.6667, 0.9993], ["Si", 0.8349, 0.1663, 0.998], ["C", 0.1661, 0.6681, 0.0125], ["C", 0.334, 0.0004, 0.0155], ["C", 0.1663, 0.1699, 0.0145], ["C", 0.3343, 0.5045, 0.0151], ["C", 0.5014, 0.8381, 0.0152], ["C", 0.4979, 0.3317, 0.0142], ["C", 0.6624, 0.6651, 0.013], ["C", 0.8339, 0.9971, 0.0122], ["C", 0.669, 0.1679, 0.0135], ["C", 0.8314, 0.4991, 0.0137], ["C", 0.9983, 0.8329, 0.0147], ["C", 0.0008, 0.3337, 0.0133], ["Si", 0.1662, 0.6669, 0.0559], ["Si", 0.3337, 1.0, 0.0569], ["Si", 0.1662, 0.1671, 0.0566], ["Si", 0.3335, 0.5008, 0.0569], ["Si", 0.5004, 0.8345, 0.0569], ["Si", 0.4999, 0.333, 0.0564], ["Si", 0.6659, 0.6665, 0.0559], ["Si", 0.8334, 0.9993, 0.0556], ["Si", 0.6674, 0.1671, 0.0558], ["Si", 0.833, 0.4996, 0.0559], ["Si", 0.9995, 0.8332, 0.0564], ["Si", 0.9997, 0.3333, 0.0559], ["C", 0.1667, 0.5, 0.0702], ["C", 0.3333, 0.8333, 0.0702], ["C", 0.1667, 1.0, 0.0702], ["C", 0.3333, 0.3333, 0.0702], ["C", 0.5, 0.6667, 0.0702], ["C", 0.5, 0.1667, 0.0702], ["C", 0.6667, 0.5, 0.0702], ["C", 0.8333, 0.8333, 0.0702], ["C", 0.6667, 1.0, 0.0702], ["C", 0.8333, 0.3333, 0.0702], ["C", 0.0, 0.6667, 0.0702], ["C", 0.0, 0.1667, 0.0702], ["Si", 0.1667, 0.5, 0.1126], ["Si", 0.3333, 0.8333, 0.1126], ["Si", 0.1667, 1.0, 0.1126], ["Si", 0.3333, 0.3333, 0.1126], ["Si", 0.5, 0.6667, 0.1126], ["Si", 0.5, 0.1667, 0.1126], ["Si", 0.6667, 0.5, 0.1126], ["Si", 0.8333, 0.8333, 0.1126], ["Si", 0.6667, 1.0, 0.1126], ["Si", 0.8333, 0.3333, 0.1126], ["Si", 0.0, 0.6667, 0.1126], ["Si", 0.0, 0.1667, 0.1126], ["C", 0.1667, 0.6667, 0.1267], ["C", 0.3333, 0.0, 0.1267], ["C", 0.1667, 0.1667, 0.1267], ["C", 0.3333, 0.5, 0.1267], ["C", 0.5, 0.8333, 0.1267], ["C", 0.5, 0.3333, 0.1267], ["C", 0.6667, 0.6667, 0.1267], ["C", 0.8333, 0.0, 0.1267], ["C", 0.6667, 0.1667, 0.1267], ["C", 0.8333, 0.5, 0.1267], ["C", 0.0, 0.8333, 0.1267], ["C", 0.0, 0.3333, 0.1267], ["Si", 0.1667, 0.6667, 0.1688], ["Si", 0.3333, 0.0, 0.1688], ["Si", 0.1667, 0.1667, 0.1688], ["Si", 0.3333, 0.5, 0.1688], ["Si", 0.5, 0.8333, 0.1688], ["Si", 0.5, 0.3333, 0.1688], ["Si", 0.6667, 0.6667, 0.1688], ["Si", 0.8333, 0.0, 0.1688], ["Si", 0.6667, 0.1667, 0.1688], ["Si", 0.8333, 0.5, 0.1688], ["Si", 0.0, 0.8333, 0.1688], ["Si", 0.0, 0.3333, 0.1688], ["C", 1.0, 0.5, 0.1828], ["C", 0.1667, 0.8333, 0.1828], ["C", 0.0, 0.0, 0.1828], ["C", 0.1667, 0.3333, 0.1828], ["C", 0.3333, 0.6667, 0.1828], ["C", 0.3333, 0.1667, 0.1828], ["C", 0.5, 0.5, 0.1828], ["C", 0.6667, 0.8333, 0.1828], ["C", 0.5, 1.0, 0.1828], ["C", 0.6667, 0.3333, 0.1828], ["C", 0.8333, 0.6667, 0.1828], ["C", 0.8333, 0.1667, 0.1828], ["Si", 1.0, 0.5, 0.2251], ["Si", 0.1667, 0.8333, 0.2251], ["Si", 0.0, 0.0, 0.2251], ["Si", 0.1667, 0.3333, 0.2251], ["Si", 0.3333, 0.6667, 0.2251], ["Si", 0.3333, 0.1667, 0.2251], ["Si", 0.5, 0.5, 0.2251], ["Si", 0.6667, 0.8333, 0.2251], ["Si", 0.5, 1.0, 0.2251], ["Si", 0.6667, 0.3333, 0.2251], ["Si", 0.8333, 0.6667, 0.2251], ["Si", 0.8333, 0.1667, 0.2251], ["C", 0.1667, 0.6667, 0.2392], ["C", 0.3333, 0.0, 0.2392], ["C", 0.1667, 0.1667, 0.2392], ["C", 0.3333, 0.5, 0.2392], ["C", 0.5, 0.8333, 0.2392], ["C", 0.5, 0.3333, 0.2392], ["C", 0.6667, 0.6667, 0.2392], ["C", 0.8333, 0.0, 0.2392], ["C", 0.6667, 0.1667, 0.2392], ["C", 0.8333, 0.5, 0.2392], ["C", 0.0, 0.8333, 0.2392], ["C", 0.0, 0.3333, 0.2392], ["H", 0.1667, 0.6667, 0.2631], ["H", 0.3333, 0.0, 0.2631], ["H", 0.1667, 0.1667, 0.2631], ["H", 0.3333, 0.5, 0.2631], ["H", 0.5, 0.8333, 0.2631], ["H", 0.5, 0.3333, 0.2631], ["H", 0.6667, 0.6667, 0.2631], ["H", 0.8333, 0.0, 0.2631], ["H", 0.6667, 0.1667, 0.2631], ["H", 0.8333, 0.5, 0.2631], ["H", 0.0, 0.8333, 0.2631], ["H", 0.0, 0.3333, 0.2631], ["Y", 0.867, 0.0156, 0.9309], ["O", 0.4889, 0.9836, 0.6516], ["O", 0.5971, 0.276, 0.7956], ["B", 0.9338, 0.5543, 0.8345], ["O", 0.9637, 0.2437, 0.8476], ["Y", 0.8116, 0.5072, 0.9323], ["O", 0.6698, 0.3464, 0.6502], ["O", 0.9735, 0.9306, 0.8997], ["B", 0.041, 0.6905, 0.8852], ["O", 0.7087, 0.9177, 0.8937], ["O", 0.3077, 0.1394, 0.9655], ["O", 0.4795, 0.8011, 0.9197], ["B", 0.3395, 0.4372, 0.9482], ["O", 0.844, 0.1574, 0.9624], ["B", 0.3446, 0.5162, 0.6596], ["O", 0.9923, 0.4919, 0.9626], ["B", 0.7403, 0.6691, 0.876], ["O", 0.627, 0.3235, 0.8488], ["B", 0.1171, 0.9645, 0.8956], ["O", 0.0103, 0.0148, 0.6501], ["Y", 0.7916, 0.7477, 0.8004], ["O", 0.4966, 0.936, 0.7349], ["O", 0.9394, 0.4333, 0.8238], ["O", 0.6962, 0.5685, 0.6959], ["O", 0.1354, 0.8022, 0.6497], ["O", 0.3637, 0.6934, 0.9644], ["O", 0.9712, 0.1869, 0.8969], ["B", 0.0381, 0.6665, 0.6623], ["O", 0.3053, 0.8306, 0.7942], ["O", 0.4652, 0.4986, 0.6465], ["O", 0.3147, 0.3343, 0.857], ["O", 0.3333, 0.477, 0.9206], ["O", 0.242, 0.1951, 0.7014], ["Y", 0.8133, 0.4392, 0.776], ["B", 0.5801, 0.2921, 0.8778], ["B", 0.09, 0.9823, 0.7953], ["O", 0.757, 0.5976, 0.7629], ["O", 0.9261, 0.996, 0.7233], ["O", 0.4642, 0.4727, 0.9641], ["B", 0.0169, 0.2963, 0.8775], ["O", 0.0198, 0.4824, 0.7508], ["Y", 0.036, 0.1764, 0.6809], ["O", 0.9991, 0.9418, 0.7698], ["O", 0.3701, 0.5412, 0.691], ["O", 0.9556, 0.5914, 0.8639], ["B", 0.9465, 0.0175, 0.7545], ["B", 0.5666, 0.8123, 0.8941], ["O", 0.3806, 0.6088, 0.7529], ["B", 0.4252, 0.6263, 0.7816], ["Y", 0.4341, 0.0505, 0.7726], ["Y", 0.488, 0.3487, 0.6793], ["O", 0.1089, 0.4388, 0.8825], ["O", 0.4371, 0.34, 0.7337], ["B", 0.7902, 0.0598, 0.7921], ["B", 0.7829, 0.9621, 0.7178], ["O", 0.8985, 0.0986, 0.7673], ["O", 0.0067, 0.3494, 0.707], ["B", 0.3243, 0.2032, 0.7262], ["Y", 0.2352, 0.9239, 0.8358], ["O", 0.6321, 0.8307, 0.9625], ["B", 0.3095, 0.221, 0.8702], ["Y", 0.9028, 0.9969, 0.8574], ["O", 0.3043, 0.0742, 0.7368], ["Y", 0.5038, 0.8251, 0.6815], ["Y", 0.315, 0.5381, 0.8553], ["B", 0.4966, 0.7864, 0.9492], ["O", 0.6433, 0.9986, 0.7772], ["O", 0.7496, 0.027, 0.6968], ["Y", 0.213, 0.5773, 0.7198], ["O", 0.8995, 0.6193, 0.8131], ["O", 0.1682, 0.87, 0.9649], ["O", 0.1873, 0.082, 0.8705], ["O", 0.2019, 0.3741, 0.65], ["O", 0.2009, 0.3696, 0.9638], ["O", 0.4974, 0.715, 0.8727], ["B", 0.815, 0.626, 0.678], ["O", 0.2439, 0.7112, 0.8408], ["O", 0.8114, 0.6599, 0.6485], ["O", 0.8219, 0.2044, 0.8036], ["O", 0.038, 0.0053, 0.9629], ["O", 0.5137, 0.1727, 0.696], ["O", 0.7175, 0.5994, 0.8997], ["O", 0.6527, 0.8248, 0.6495], ["O", 0.121, 0.8377, 0.8798], ["O", 0.3388, 0.1613, 0.6492], ["O", 0.6487, 0.3267, 0.963], ["O", 0.4317, 0.229, 0.8854], ["Y", 0.476, 0.1501, 0.9333], ["O", 0.2817, 0.7753, 0.6974], ["B", 0.9372, 0.3761, 0.7302], ["B", 0.5594, 0.2291, 0.8244], ["O", 0.8622, 0.1929, 0.6498], ["O", 0.7651, 0.7389, 0.8517], ["O", 0.4952, 0.0021, 0.9636], ["O", 0.3413, 0.6427, 0.6469], ["O", 0.0124, 0.539, 0.6491], ["B", 0.6004, 0.9316, 0.75], ["B", 0.9071, 0.2914, 0.8253], ["B", 0.1713, 0.9965, 0.9527], ["O", 0.0391, 0.6364, 0.9126], ["O", 0.8256, 0.663, 0.9637], ["O", 0.7897, 0.3125, 0.7317], ["O", 0.3359, 0.6211, 0.8055], ["O", 0.9541, 0.6547, 0.6872], ["O", 0.0202, 0.9213, 0.8219], ["B", 0.2941, 0.725, 0.8123], ["O", 0.4593, 0.0886, 0.8296], ["O", 0.7932, 0.9633, 0.8133], ["Y", 0.726, 0.2242, 0.6844], ["O", 0.6619, 0.3042, 0.9021], ["Y", 0.1651, 0.5363, 0.9296], ["Y", 0.5761, 0.5723, 0.7384], ["Y", 0.303, 0.9915, 0.6869], ["O", 0.2337, 0.0502, 0.7948], ["O", 0.2092, 0.0149, 0.9218], ["O", 0.555, 0.6402, 0.7882], ["O", 0.6734, 0.8574, 0.7368]]}, "structure_after_r2scan": {"lattice_angstrom": [[9.228, 5.328, 0.0], [-9.228, 5.328, 0.0], [0.0, 0.0, 44.739]], "sites_fractional": [["Si", 0.0028, 0.5057, 0.612], ["Si", 0.1619, 0.8292, 0.6115], ["Si", 0.0008, 0.0021, 0.614], ["Si", 0.1732, 0.3404, 0.6122], ["Si", 0.3358, 0.6651, 0.61], ["Si", 0.3335, 0.1654, 0.6129], ["Si", 0.4965, 0.5012, 0.6102], ["Si", 0.6661, 0.8335, 0.6136], ["Si", 0.4975, 0.9958, 0.6142], ["Si", 0.6684, 0.3351, 0.6136], ["Si", 0.8276, 0.6653, 0.6121], ["Si", 0.8385, 0.1692, 0.6138], ["C", 0.169, 0.6679, 0.5978], ["C", 0.331, 0.9971, 0.5994], ["C", 0.1681, 0.1695, 0.5992], ["C", 0.3331, 0.5005, 0.5958], ["C", 0.5004, 0.8342, 0.5982], ["C", 0.501, 0.334, 0.5989], ["C", 0.6648, 0.667, 0.5981], ["C", 0.8342, 0.001, 0.5993], ["C", 0.6668, 0.1658, 0.6005], ["C", 0.8339, 0.501, 0.5987], ["C", 0.9972, 0.8329, 0.599], ["C", 0.0035, 0.3379, 0.5995], ["Si", 0.1672, 0.6669, 0.5558], ["Si", 0.3328, 0.999, 0.5567], ["Si", 0.1668, 0.1673, 0.5568], ["Si", 0.333, 0.4996, 0.555], ["Si", 0.5004, 0.834, 0.5563], ["Si", 0.5003, 0.3333, 0.5565], ["Si", 0.6664, 0.667, 0.5561], ["Si", 0.8333, 0.0001, 0.557], ["Si", 0.6665, 0.1659, 0.5573], ["Si", 0.8331, 0.4998, 0.5564], ["Si", 0.9991, 0.8335, 0.5566], ["Si", 0.0007, 0.3341, 0.5567], ["C", 0.1667, 0.5, 0.5423], ["C", 0.3333, 0.8333, 0.5423], ["C", 0.1667, 1.0, 0.5423], ["C", 0.3333, 0.3333, 0.5423], ["C", 0.5, 0.6667, 0.5423], ["C", 0.5, 0.1667, 0.5423], ["C", 0.6667, 0.5, 0.5423], ["C", 0.8333, 0.8333, 0.5423], ["C", 0.6667, 1.0, 0.5423], ["C", 0.8333, 0.3333, 0.5423], ["C", 0.0, 0.6667, 0.5423], ["C", 0.0, 0.1667, 0.5423], ["Si", 0.1667, 0.5, 0.5], ["Si", 0.3333, 0.8333, 0.5], ["Si", 0.1667, 1.0, 0.5], ["Si", 0.3333, 0.3333, 0.5], ["Si", 0.5, 0.6667, 0.5], ["Si", 0.5, 0.1667, 0.5], ["Si", 0.6667, 0.5, 0.5], ["Si", 0.8333, 0.8333, 0.5], ["Si", 0.6667, 1.0, 0.5], ["Si", 0.8333, 0.3333, 0.5], ["Si", 0.0, 0.6667, 0.5], ["Si", 0.0, 0.1667, 0.5], ["C", 0.1667, 0.6667, 0.4859], ["C", 0.3333, 0.0, 0.4859], ["C", 0.1667, 0.1667, 0.4859], ["C", 0.3333, 0.5, 0.4859], ["C", 0.5, 0.8333, 0.4859], ["C", 0.5, 0.3333, 0.4859], ["C", 0.6667, 0.6667, 0.4859], ["C", 0.8333, 0.0, 0.4859], ["C", 0.6667, 0.1667, 0.4859], ["C", 0.8333, 0.5, 0.4859], ["C", 0.0, 0.8333, 0.4859], ["C", 0.0, 0.3333, 0.4859], ["Si", 0.1667, 0.6667, 0.4437], ["Si", 0.3333, 0.0, 0.4437], ["Si", 0.1667, 0.1667, 0.4437], ["Si", 0.3333, 0.5, 0.4437], ["Si", 0.5, 0.8333, 0.4437], ["Si", 0.5, 0.3333, 0.4437], ["Si", 0.6667, 0.6667, 0.4437], ["Si", 0.8333, 0.0, 0.4437], ["Si", 0.6667, 0.1667, 0.4437], ["Si", 0.8333, 0.5, 0.4437], ["Si", 0.0, 0.8333, 0.4437], ["Si", 0.0, 0.3333, 0.4437], ["C", 1.0, 0.5, 0.4298], ["C", 0.1667, 0.8333, 0.4298], ["C", 0.0, 0.0, 0.4298], ["C", 0.1667, 0.3333, 0.4298], ["C", 0.3333, 0.6667, 0.4298], ["C", 0.3333, 0.1667, 0.4298], ["C", 0.5, 0.5, 0.4298], ["C", 0.6667, 0.8333, 0.4298], ["C", 0.5, 1.0, 0.4298], ["C", 0.6667, 0.3333, 0.4298], ["C", 0.8333, 0.6667, 0.4298], ["C", 0.8333, 0.1667, 0.4298], ["Si", 1.0, 0.5, 0.3874], ["Si", 0.1667, 0.8333, 0.3874], ["Si", 0.0, 0.0, 0.3874], ["Si", 0.1667, 0.3333, 0.3874], ["Si", 0.3333, 0.6667, 0.3874], ["Si", 0.3333, 0.1667, 0.3874], ["Si", 0.5, 0.5, 0.3874], ["Si", 0.6667, 0.8333, 0.3874], ["Si", 0.5, 1.0, 0.3874], ["Si", 0.6667, 0.3333, 0.3874], ["Si", 0.8333, 0.6667, 0.3874], ["Si", 0.8333, 0.1667, 0.3874], ["C", 0.1667, 0.6667, 0.3733], ["C", 0.3333, 0.0, 0.3733], ["C", 0.1667, 0.1667, 0.3733], ["C", 0.3333, 0.5, 0.3733], ["C", 0.5, 0.8333, 0.3733], ["C", 0.5, 0.3333, 0.3733], ["C", 0.6667, 0.6667, 0.3733], ["C", 0.8333, 0.0, 0.3733], ["C", 0.6667, 0.1667, 0.3733], ["C", 0.8333, 0.5, 0.3733], ["C", 0.0, 0.8333, 0.3733], ["C", 0.0, 0.3333, 0.3733], ["H", 0.1667, 0.6667, 0.3494], ["H", 0.3333, 0.0, 0.3494], ["H", 0.1667, 0.1667, 0.3494], ["H", 0.3333, 0.5, 0.3494], ["H", 0.5, 0.8333, 0.3494], ["H", 0.5, 0.3333, 0.3494], ["H", 0.6667, 0.6667, 0.3494], ["H", 0.8333, 0.0, 0.3494], ["H", 0.6667, 0.1667, 0.3494], ["H", 0.8333, 0.5, 0.3494], ["H", 0.0, 0.8333, 0.3494], ["H", 0.0, 0.3333, 0.3494], ["Si", 0.9957, 0.4959, 0.9992], ["Si", 0.1663, 0.837, 0.0005], ["Si", 0.0057, 0.9987, 0.0001], ["Si", 0.1704, 0.3379, 0.0008], ["Si", 0.338, 0.6717, 0.0017], ["Si", 0.3303, 0.1624, 0.0021], ["Si", 0.4944, 0.4942, 0.0004], ["Si", 0.6604, 0.8299, 0.0002], ["Si", 0.4999, 0.0015, 0.9997], ["Si", 0.6635, 0.3301, 0.9996], ["Si", 0.8315, 0.6658, 0.999], ["Si", 0.8351, 0.1644, 0.9975], ["C", 0.166, 0.6666, 0.0122], ["C", 0.3339, 0.9991, 0.0154], ["C", 0.1664, 0.1688, 0.0144], ["C", 0.3342, 0.5031, 0.015], ["C", 0.5009, 0.8363, 0.015], ["C", 0.4978, 0.3306, 0.0142], ["C", 0.6625, 0.6638, 0.0129], ["C", 0.8336, 0.9956, 0.012], ["C", 0.6691, 0.1664, 0.0132], ["C", 0.831, 0.4982, 0.0135], ["C", 0.9982, 0.8313, 0.0146], ["C", 0.0004, 0.3319, 0.0132], ["Si", 0.1663, 0.6667, 0.0558], ["Si", 0.3338, 0.9998, 0.0568], ["Si", 0.1662, 0.167, 0.0566], ["Si", 0.3336, 0.5007, 0.0568], ["Si", 0.5003, 0.8342, 0.0568], ["Si", 0.4998, 0.3327, 0.0564], ["Si", 0.6658, 0.6661, 0.0558], ["Si", 0.8334, 0.9988, 0.0555], ["Si", 0.6674, 0.1668, 0.0556], ["Si", 0.8328, 0.4993, 0.0558], ["Si", 0.9993, 0.8328, 0.0563], ["Si", 0.9996, 0.3327, 0.0558], ["C", 0.1667, 0.5, 0.0702], ["C", 0.3333, 0.8333, 0.0702], ["C", 0.1667, 1.0, 0.0702], ["C", 0.3333, 0.3333, 0.0702], ["C", 0.5, 0.6667, 0.0702], ["C", 0.5, 0.1667, 0.0702], ["C", 0.6667, 0.5, 0.0702], ["C", 0.8333, 0.8333, 0.0702], ["C", 0.6667, 1.0, 0.0702], ["C", 0.8333, 0.3333, 0.0702], ["C", 0.0, 0.6667, 0.0702], ["C", 0.0, 0.1667, 0.0702], ["Si", 0.1667, 0.5, 0.1126], ["Si", 0.3333, 0.8333, 0.1126], ["Si", 0.1667, 1.0, 0.1126], ["Si", 0.3333, 0.3333, 0.1126], ["Si", 0.5, 0.6667, 0.1126], ["Si", 0.5, 0.1667, 0.1126], ["Si", 0.6667, 0.5, 0.1126], ["Si", 0.8333, 0.8333, 0.1126], ["Si", 0.6667, 1.0, 0.1126], ["Si", 0.8333, 0.3333, 0.1126], ["Si", 0.0, 0.6667, 0.1126], ["Si", 0.0, 0.1667, 0.1126], ["C", 0.1667, 0.6667, 0.1267], ["C", 0.3333, 0.0, 0.1267], ["C", 0.1667, 0.1667, 0.1267], ["C", 0.3333, 0.5, 0.1267], ["C", 0.5, 0.8333, 0.1267], ["C", 0.5, 0.3333, 0.1267], ["C", 0.6667, 0.6667, 0.1267], ["C", 0.8333, 0.0, 0.1267], ["C", 0.6667, 0.1667, 0.1267], ["C", 0.8333, 0.5, 0.1267], ["C", 0.0, 0.8333, 0.1267], ["C", 0.0, 0.3333, 0.1267], ["Si", 0.1667, 0.6667, 0.1688], ["Si", 0.3333, 0.0, 0.1688], ["Si", 0.1667, 0.1667, 0.1688], ["Si", 0.3333, 0.5, 0.1688], ["Si", 0.5, 0.8333, 0.1688], ["Si", 0.5, 0.3333, 0.1688], ["Si", 0.6667, 0.6667, 0.1688], ["Si", 0.8333, 0.0, 0.1688], ["Si", 0.6667, 0.1667, 0.1688], ["Si", 0.8333, 0.5, 0.1688], ["Si", 0.0, 0.8333, 0.1688], ["Si", 0.0, 0.3333, 0.1688], ["C", 1.0, 0.5, 0.1828], ["C", 0.1667, 0.8333, 0.1828], ["C", 0.0, 0.0, 0.1828], ["C", 0.1667, 0.3333, 0.1828], ["C", 0.3333, 0.6667, 0.1828], ["C", 0.3333, 0.1667, 0.1828], ["C", 0.5, 0.5, 0.1828], ["C", 0.6667, 0.8333, 0.1828], ["C", 0.5, 1.0, 0.1828], ["C", 0.6667, 0.3333, 0.1828], ["C", 0.8333, 0.6667, 0.1828], ["C", 0.8333, 0.1667, 0.1828], ["Si", 1.0, 0.5, 0.2251], ["Si", 0.1667, 0.8333, 0.2251], ["Si", 0.0, 0.0, 0.2251], ["Si", 0.1667, 0.3333, 0.2251], ["Si", 0.3333, 0.6667, 0.2251], ["Si", 0.3333, 0.1667, 0.2251], ["Si", 0.5, 0.5, 0.2251], ["Si", 0.6667, 0.8333, 0.2251], ["Si", 0.5, 1.0, 0.2251], ["Si", 0.6667, 0.3333, 0.2251], ["Si", 0.8333, 0.6667, 0.2251], ["Si", 0.8333, 0.1667, 0.2251], ["C", 0.1667, 0.6667, 0.2392], ["C", 0.3333, 0.0, 0.2392], ["C", 0.1667, 0.1667, 0.2392], ["C", 0.3333, 0.5, 0.2392], ["C", 0.5, 0.8333, 0.2392], ["C", 0.5, 0.3333, 0.2392], ["C", 0.6667, 0.6667, 0.2392], ["C", 0.8333, 0.0, 0.2392], ["C", 0.6667, 0.1667, 0.2392], ["C", 0.8333, 0.5, 0.2392], ["C", 0.0, 0.8333, 0.2392], ["C", 0.0, 0.3333, 0.2392], ["H", 0.1667, 0.6667, 0.2631], ["H", 0.3333, 0.0, 0.2631], ["H", 0.1667, 0.1667, 0.2631], ["H", 0.3333, 0.5, 0.2631], ["H", 0.5, 0.8333, 0.2631], ["H", 0.5, 0.3333, 0.2631], ["H", 0.6667, 0.6667, 0.2631], ["H", 0.8333, 0.0, 0.2631], ["H", 0.6667, 0.1667, 0.2631], ["H", 0.8333, 0.5, 0.2631], ["H", 0.0, 0.8333, 0.2631], ["H", 0.0, 0.3333, 0.2631], ["Y", 0.8669, 0.0058, 0.9316], ["O", 0.4857, 0.9784, 0.6511], ["O", 0.5947, 0.2551, 0.7951], ["B", 0.9361, 0.5462, 0.8347], ["O", 0.9716, 0.2347, 0.8477], ["Y", 0.8095, 0.5025, 0.933], ["O", 0.6715, 0.3423, 0.6502], ["O", 0.9735, 0.9175, 0.8998], ["B", 0.0432, 0.6839, 0.8856], ["O", 0.7114, 0.9104, 0.8936], ["O", 0.3089, 0.1377, 0.9654], ["O", 0.481, 0.7943, 0.9193], ["B", 0.3396, 0.434, 0.9481], ["O", 0.8455, 0.1534, 0.9618], ["B", 0.3439, 0.5145, 0.6596], ["O", 0.9886, 0.487, 0.9627], ["B", 0.738, 0.659, 0.8753], ["O", 0.6276, 0.3067, 0.8481], ["B", 0.1188, 0.9564, 0.896], ["O", 0.0118, 0.0137, 0.65], ["Y", 0.7946, 0.7386, 0.8], ["O", 0.4937, 0.903, 0.7365], ["O", 0.948, 0.4271, 0.8253], ["O", 0.698, 0.5657, 0.696], ["O", 0.1372, 0.8023, 0.6492], ["O", 0.3632, 0.6891, 0.9639], ["O", 0.9707, 0.174, 0.897], ["B", 0.0411, 0.667, 0.662], ["O", 0.3037, 0.8101, 0.7946], ["O", 0.4643, 0.4957, 0.6468], ["O", 0.3173, 0.3233, 0.8569], ["O", 0.3319, 0.4703, 0.9201], ["O", 0.2449, 0.1856, 0.7015], ["Y", 0.8113, 0.4244, 0.7763], ["B", 0.5809, 0.2789, 0.8773], ["B", 0.0944, 0.9698, 0.7951], ["O", 0.757, 0.5845, 0.7632], ["O", 0.9352, 0.998, 0.723], ["O", 0.4647, 0.4711, 0.9638], ["B", 0.0177, 0.2849, 0.878], ["O", 0.0203, 0.4782, 0.7512], ["Y", 0.0422, 0.1767, 0.6804], ["O", 0.0059, 0.9373, 0.7693], ["O", 0.3684, 0.5409, 0.6911], ["O", 0.9575, 0.5904, 0.8637], ["B", 0.9562, 0.0164, 0.7544], ["B", 0.5697, 0.8049, 0.8941], ["O", 0.3779, 0.5891, 0.7543], ["B", 0.4252, 0.6109, 0.783], ["Y", 0.4336, 0.031, 0.7722], ["Y", 0.4912, 0.3442, 0.6788], ["O", 0.1059, 0.4272, 0.8837], ["O", 0.4425, 0.3346, 0.7326], ["B", 0.8003, 0.057, 0.7921], ["B", 0.7897, 0.9576, 0.7185], ["O", 0.9104, 0.0985, 0.7676], ["O", 0.0137, 0.3492, 0.7072], ["B", 0.3295, 0.1963, 0.7262], ["Y", 0.2379, 0.9095, 0.8361], ["O", 0.6315, 0.8259, 0.9623], ["B", 0.3096, 0.2083, 0.8699], ["Y", 0.9067, 0.9867, 0.8575], ["O", 0.3125, 0.0688, 0.737], ["Y", 0.5026, 0.8203, 0.6807], ["Y", 0.3166, 0.5254, 0.8578], ["B", 0.4963, 0.7808, 0.9489], ["O", 0.6539, 0.9962, 0.7768], ["O", 0.7474, 0.0191, 0.6984], ["Y", 0.2181, 0.58, 0.7214], ["O", 0.8964, 0.6042, 0.8129], ["O", 0.1689, 0.8678, 0.9647], ["O", 0.1849, 0.0715, 0.8702], ["O", 0.2019, 0.3721, 0.6498], ["O", 0.2008, 0.3673, 0.9636], ["O", 0.5024, 0.7078, 0.8725], ["B", 0.8165, 0.6252, 0.6778], ["O", 0.2432, 0.6962, 0.8418], ["O", 0.8093, 0.6567, 0.6484], ["O", 0.8301, 0.2007, 0.8039], ["O", 0.0396, 0.0036, 0.9629], ["O", 0.5153, 0.165, 0.6957], ["O", 0.7119, 0.5872, 0.8989], ["O", 0.6535, 0.8253, 0.6492], ["O", 0.1291, 0.8313, 0.8809], ["O", 0.3404, 0.1601, 0.649], ["O", 0.6471, 0.3237, 0.9629], ["O", 0.4315, 0.213, 0.8843], ["Y", 0.4768, 0.1463, 0.9338], ["O", 0.2797, 0.7725, 0.6973], ["B", 0.9411, 0.3722, 0.7302], ["B", 0.5596, 0.2101, 0.8241], ["O", 0.8624, 0.1876, 0.6499], ["O", 0.7668, 0.7307, 0.8513], ["O", 0.4952, 0.9985, 0.9634], ["O", 0.3413, 0.6406, 0.6466], ["O", 0.013, 0.5389, 0.6489], ["B", 0.6071, 0.916, 0.7512], ["B", 0.9154, 0.2854, 0.8259], ["B", 0.1734, 0.9952, 0.9529], ["O", 0.0368, 0.6262, 0.9127], ["O", 0.8258, 0.6631, 0.9632], ["O", 0.793, 0.3061, 0.7313], ["O", 0.3354, 0.6025, 0.8071], ["O", 0.9564, 0.6569, 0.6867], ["O", 0.0233, 0.9068, 0.8214], ["B", 0.293, 0.7065, 0.8134], ["O", 0.4616, 0.0695, 0.8298], ["O", 0.8025, 0.9588, 0.8129], ["Y", 0.7281, 0.2189, 0.6841], ["O", 0.663, 0.2972, 0.9018], ["Y", 0.1602, 0.5264, 0.9306], ["Y", 0.5787, 0.5648, 0.7387], ["Y", 0.3015, 0.988, 0.6856], ["O", 0.2382, 0.0342, 0.7948], ["O", 0.2113, 0.0139, 0.9218], ["O", 0.5591, 0.6342, 0.7889], ["O", 0.6889, 0.851, 0.7386]]}, "definitions": "The barrier for holes is the channel's valence edge less the insulator's, and that for electrons is the insulator's conduction edge less the channel's. By our own rule, the glass's valence edge passes over one filled level for every 20 anions, which in oxides usually puts it 0.2 to 0.7 eV under the highest, and with nitrogen can put it further. Its conduction edge passes over up to as many empty levels that are spread over fewer than ten atoms.", "run_times": ["r²SCAN and HSE06 on the channel's crystal (8 atoms): 8 s on 16 vCPUs (Intel Xeon).", "melt, quench and vibrations of the glass with PET-MAD, 6 runs (120 atoms): 2,183 to 2,695 s each on 4 vCPUs (AMD EPYC).", "r²SCAN relaxation of the glass in the DFT code, 6 runs (120 atoms): 312 to 987 s each on 16 vCPUs (Intel Xeon).", "levels of the glass in the DFT code, once with HSE06 and twice with dielectric-dependent PBE0, 6 runs (120 atoms): 339 to 738 s each on 16 vCPUs (Intel Xeon).", "melt and quench of the insulator on the channel with PET-MAD, 10 runs (285 atoms): 824 to 1,957 s each on 16 vCPUs (AMD EPYC, Intel Xeon).", "r²SCAN relaxation of the stack in the DFT code, 10 runs (381 atoms): 216 to 492 s each on 16 vCPUs (Intel Xeon)."]}